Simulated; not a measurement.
{"material": "amorphous Al₆₈Si₃₂ oxide", "family": "silicate glasses and oxynitrides", "design": {"base": "Al", "second": "Si", "second_percent": 32, "third": null, "third_percent": 0, "fourth": null, "fourth_percent": 0, "nitrogen": 0}, "nominal_atomic_percent": {"Al": 25.56, "O": 62.41, "Si": 12.03}, "method": "The learned potential PET-MAD-S 1.6 cooled 6 melts of about 100 atoms (starting temperature 3700 to 4400 K) at 81 to 96 K/ps, with its pressure corrected to DFT's, to 45% of their starting temperature, and then to 300 K in a few ps. r²SCAN+rVV10 then relaxed each glass's atoms and volume at 0 K. Springs kept the hot anions from pairing. So fast a quench leaves more disorder than a real glass has, and the composition may really crystallise or unmix. VASP then calculated the cells in r²SCAN+rVV10 at one k-point, without spin. A learned potential proposes how the ions follow a strain or a field, and directions in which it slides are pinned. That can leave one cell's modulus a fifth too high. The moduli are Voigt's averages, an upper bound. Neighbours are counted within 1.32 times the cation's usual distance to its three nearest anions, and their means are over the cations. The mean bond length averages each kind of bond's median. The formation energy is from the elements' crystals and molecules, with no correction. The electrons' responses are plain r²SCAN's. The spectrum is of independent electrons on a finer mesh, with the empty bands raised by HSE06's shift. Tauc's line is fitted where α is 30,000 to 200,000 per cm, and no gap is given where it ends well below the cells' lowest transitions. The index is at 633 nm, from ε∞ in a finite field, with that spectrum's dispersion.", "check_against_measurements": {"summary": "Against measurements on dense films and bulk glasses of oxides and oxynitrides, this method's mean error, and its root-mean-square error in a change, were: density 1% low and 5% (45 cases); Young's modulus 18% low and 21% (29 cases); index 1% high and 3% (34 cases); dielectric constant κ 3% low and 37% (76 cases); Tauc gap 13% low and 23% (31 cases, and 1 with no value). Over amorphous materials of all sorts, they were 1% high and 2% for 50 bond lengths, and 1% high and 13% for 53 coordination numbers. No formation energy or thermal conductivity was compared.", "properties": {"density": {"bar": "met", "least_change_taken_as_resolved": "12%"}, "Young's modulus": {"bar": "missed, with an error in a change of 21% (23% among films), against a bar of 11% and 64% for predicting no change", "least_change_taken_as_resolved": "26%"}, "refractive index": {"bar": "missed, with an error in a change of 4.1% among films, against a bar of 3.5% and 19% for predicting no change", "least_change_taken_as_resolved": "7%"}, "dielectric constant κ": {"bar": "missed, with an error in a change of 37% (45% among films), against a bar of 15% and 90% for predicting no change", "least_change_taken_as_resolved": "57%"}, "Tauc gap": {"bar": "missed, with an error in a change of 23%, against a bar of 9% and 39% for predicting no change", "least_change_taken_as_resolved": "26%"}, "mean bond length": {"bar": "missed, with an error in a change of 2.7% among films, against a bar of 2% and 22% for predicting no change", "least_change_taken_as_resolved": "4%"}, "mean coordination number": {"bar": "missed, with an error in a change of 13% (15% among films), against a bar of 10% and 69% for predicting no change", "least_change_taken_as_resolved": "17%"}}}, "density_g_per_cm3": {"mean": 2.846, "standard_error": 0.04, "cells": 6}, "youngs_modulus_gpa": {"mean": 117.81, "standard_error": 6.126, "cells": 6}, "refractive_index": {"mean": 1.617, "standard_error": 0.004, "cells": 4}, "static_dielectric_constant": {"mean": 7.286, "standard_error": 0.323, "cells": 4}, "tauc_gap_ev": {"mean": 5.93, "standard_error": 0.061, "cells": 4}, "mean_coordination": {"mean": 4.345, "standard_error": 0.041, "cells": 6}, "mean_bond_length_angstrom": {"mean": 1.754, "standard_error": 0.003, "cells": 6}, "formation_energy_ev_per_atom": {"mean": -3.091, "standard_error": 0.004, "cells": 6}, "neighbours": {"Al": {"O": {"number": 4.494, "median_distance_angstrom": 1.807}}, "O": {"Al": {"number": 1.845, "median_distance_angstrom": 1.807}, "Si": {"number": 0.773, "median_distance_angstrom": 1.626}}, "Si": {"O": {"number": 4.028, "median_distance_angstrom": 1.626}}}, "spectrum": {"note": "Near and below the gap it includes the defect states that so fast a quench leaves.", "photon_energy_ev": [4.9, 5.4, 5.9, 6.4, 6.9, 7.4, 7.9, 8.4, 8.9], "epsilon_2": [0.0, 0.003, 0.013, 0.067, 0.145, 0.286, 0.455, 0.678, 0.834]}, "notes_on_the_results": {"remarks": ["HSE06's highest filled and lowest empty levels at Γ, which may be a defect's, lie 5.27, 5.59, 5.70, 5.35 eV apart in the cells. It puts the six levels on each side of the gap 1.16 eV further apart, on average, than r²SCAN does.", "Tauc's line is fitted to the cells' mean r²SCAN spectrum of independent electrons, raised by that much, where α is 30,000 to 200,000 cm⁻¹. α first reaches 10,000 cm⁻¹ at 6.35 eV and 100,000 cm⁻¹ at 7.95 eV.", "The cells' own indices are 1.627, 1.606, 1.622, 1.615, and those cells' mean density is 2.894 g/cm³."]}, "run_times": ["melt and quench on the learned potential PET-MAD-S 1.6, 3 runs (101 atoms): 3,037 to 3,543 s each on 4 vCPUs (Intel Xeon).", "r²SCAN+rVV10 relaxation in VASP, 6 runs (96 to 101 atoms): 152 to 257 s each on 16 vCPUs (AMD EPYC, Intel Xeon).", "r²SCAN response to a field in VASP, 4 runs (96 to 101 atoms): 457 to 844 s each on 16 vCPUs (AMD EPYC, Intel Xeon).", "r²SCAN+rVV10 force constants in VASP, 4 runs (96 to 101 atoms): 263 to 536 s each on 16 vCPUs (AMD EPYC).", "r²SCAN+rVV10 elastic constants in VASP, 6 runs (96 to 101 atoms): 475 to 1,130 s each on 16 vCPUs (AMD EPYC).", "HSE06 levels in VASP, 4 runs (96 to 101 atoms): 110 to 150 s each on 16 vCPUs (AMD EPYC).", "r²SCAN optical spectrum in VASP, 4 runs (96 to 101 atoms): 323 to 640 s each on 16 vCPUs (AMD EPYC, Intel Xeon).", "r²SCAN response to a field in VASP (again, by damped steps, as the Born charges had missed their sum rule) (101 atoms): 939 s on 16 vCPUs (Intel Xeon).", "melt and quench on the learned potential PET-MAD-S 1.6 (with VASP's single points, to correct its pressure), 3 runs (96 to 101 atoms): 6,021 to 6,425 s each on 4 vCPUs (AMD EPYC)."]}